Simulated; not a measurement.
{"formula": "LiNp2F8", "space_group": "C2/m", "property": "relaxed structure and formation energy", "method": {"name": "r²SCAN", "program": "dft", "known_error": "On compounds of Pa to Cm in our tests, with or without rVV10, it missed over 50 measured formation enthalpies by 0.07 to 0.08 eV per atom and 147 volumes by 2.2% on average."}, "notes": ["A learned potential took the relaxation's first steps, and DFT finished it. No distortion of lower symmetry was looked for, except any that an order of spins or orbitals brings, so the crystal may be unstable against one.", "The values with spin–orbit coupling rest on a further run, with no atom moved and the spins started along c. All the others leave it out. With Pa to Cm we haven't tested the coupling's effect on the formation energy against measurement, and it can differ much between functionals and between programs.", "The hull is built from a list of measured and predicted phases of these elements, in the same method. Most of those were relaxed by a learned potential and then loosely by DFT, which in a few left the potential's cell as it was.", "In our tests the cohesive energies of Th to Cm missed by up to 1 eV per atom.", "The states at the Fermi level are averaged over about 0.1 eV.", "A label such as F1 counts that element's sites, in the structure's order.", "The formation energy is relative to bcc Li, α-Np and F₂ molecules.", "Our list of phases has no other structure of this formula, so none was compared.", "A partly filled 5f shell has several states in r²SCAN, and a calculation can end in one that is up to 0.1 eV per atom above the lowest, with another gap and another ranking of the magnetic orders.", "The moments on neptunium are the spins alone, without the orbital moment, which opposes the spin and is usually as large or larger. The real moments on neptunium, and their order, may be quite different, or they may vanish.", "Neptunium has no stable isotope, so this crystal is radioactive.", "r²SCAN can give a metal moments that are too large, or that the real one lacks, and can choose the wrong order."], "caution": "Some of these results are doubtful; see the notes after them.", "values": {"formation_energy_eV_per_atom": -3.891, "energy_above_hull_meV_per_atom": 54, "cohesive_energy_eV_per_atom": 5.47, "band_gap_eV": 0.0, "states_at_fermi_level_per_eV_per_atom": 0.64, "unenhanced_sommerfeld_coefficient_mJ_per_K2_per_mol_of_atoms": 1.5, "density_g_per_cm3": 6.4, "volume_Å3_per_atom": 14.94, "magnetic_order": "ferromagnetic", "kind_of_order_is_decided_in_this_method": false, "net_moment_μB_per_formula_unit": 7.0, "formation_energy_with_spin_orbit_eV_per_atom": -3.87, "band_gap_with_spin_orbit_eV": 0.0, "states_at_fermi_level_with_spin_orbit_per_eV_per_atom": 0.68, "dimensions_of_bonding": 3, "is_polar": false, "nearest_neighbours_Å": {"Li–F": 1.96, "Np–F": 2.29}, "neighbours": {"Li": "4 F at 1.96 Å [LiF₄ square, angles 83 to 97°]", "Np": "8 F at 2.29 to 2.38 Å", "F1": "2 Np at 2.31 Å (146° apart)", "F2": "2 Np at 2.29 Å (111° apart)", "F3": "1 Li at 1.96 Å and 2 Np at 2.35 and 2.38 Å"}, "shortest_distances_of_other_pairs_Å": {"Li–Np": 3.46, "Np–Np": 3.77}, "lowest_mixture_of_other_formulas": [{"formula": "LiNpF5", "space_group": "I4_1/a", "share_of_atoms": 0.636, "formation_energy_eV_per_atom": -3.789, "structure_is_from": "OQMD"}, {"formula": "NpF3", "space_group": "P6_3cm", "share_of_atoms": 0.364, "formation_energy_eV_per_atom": -4.219, "structure_is_by_analogy": true}], "energy_above_that_mixture_meV_per_atom": 54}, "structure": {"cell": {"a": 7.138, "b": 10.7, "c": 4.424, "beta": 103.46}, "sites": [["Li", "2a", 0, 0, 0], ["Np", "4g", 0, 0.3237, 0], ["F", "4h", 0, 0.2607, 0.5], ["F", "4i", 0.3931, 0, 0.7191], ["F", "8j", 0.1873, 0.1371, 0.0596]], "relaxed_in": "r²SCAN", "before_relaxation": {"source": "a calculated one from the Alexandria database", "space_group": "C2/m", "cell": {"a": 7.218, "b": 10.838, "c": 4.473, "beta": 102.15}, "sites": [["Li", "2a", 0, 0, 0], ["Np", "4g", 0, 0.3244, 0], ["F", "4h", 0, 0.2709, 0.5], ["F", "4i", 0.3952, 0, 0.728], ["F", "8j", 0.1854, 0.1394, 0.053]]}}, "notes_on_the_results": {"notes": ["Through its 4 F, Li shares edges with 2 Np, and corners with 4 Np. Through its 8 F, Np shares edges with 1 Li and 3 Np, and corners with 2 Li and 2 Np.", "The magnetic order is undecided, since the lowest states are too close to rank with confidence.", "A distortion to a lower symmetry strains the crystal by up to 0.7% and shifts atoms by up to 0.07 Å, which is averaged out in the structure that is given. Before that averaging, Np has 8 F at 2.28 to 2.39 Å.", "Any gap is under 0.05 eV. Its Fermi level lies about 0.1 eV above a gap of about 0.5 eV, with 1 electron between them for every 11 atoms, and about 0.2 eV below a gap of about 1.1 eV, with 1 hole between them for every 11 atoms. r²SCAN puts the filled 5f levels of neptunium too high and the empty ones too low, which can close a gap, and then makes its magnetic order unreliable. Such salts are usually insulators, so the real crystal may well have a gap."]}, "run_times": {"relaxation_and_ground_state": ["The learned potential PET-OMat, first guess at the structure, which DFT may not use (11 atoms): 11 s on 4 vCPUs (AMD EPYC).", "r²SCAN single point, 3 runs (11 atoms, spin-polarised): from 65 s (75 k-points) to 1.9 min (128 k-points, light settings) on 4 vCPUs (Intel Xeon), summing to 4.2 min.", "r²SCAN single point, 19 runs (spin-polarised): from 11 s (22 atoms, 64 k-points, light settings) to 18 min (44 atoms, 176 k-points) on 16 vCPUs, summing to 60 min.", "r²SCAN relaxation, 5 runs (spin-polarised): from 88 s (11 atoms, 270 k-points, 9 steps) to 20 min (22 atoms, 352 k-points, 3 steps) on 16 vCPUs, summing to 56 min.", "r²SCAN single point with band energies, 3 runs (11 atoms, 560 k-points, spin-polarised): from 82 s (bands at 53 k-points) to 2.6 min (bands at 362 k-points) on 16 vCPUs (AMD EPYC), summing to 5.5 min.", "r²SCAN single point with density of states (11 atoms, 128 k-points, 1,024-point k-mesh for the density of states, spin-polarised): 38 s on 16 vCPUs (AMD EPYC).", "r²SCAN+SOC single point with density of states (11 atoms, 128 k-points, 1,024-point k-mesh for the density of states): 9.2 min on 16 vCPUs (AMD EPYC).", "Together these used 35 vCPU-hours."]}}